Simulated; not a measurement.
{"title": "H* + H* → H₂(g), with one atom from each of two neighbouring top atoms that aren't dimerised (SiH–H and SiH–H) on H-covered Si(001)-2×1, strained by −1.5% in its plane", "sort": "recombinative desorption", "process": "epitaxy on Si from the vapour, or its doping, pretreatment or contamination", "equation": "H* + H* → H₂(g)", "surface": "H-covered Si(001)-2×1, strained by −1.5% in its plane: rows of dimers, of which one in eight is opened into two units like those of the dihydride. Each dangling bond bears H. The site is two neighbouring top atoms that aren't dimerised (Si and Si), which each bear H. Each also has an outer H. In this step one atom leaves each of the two, so that they can dimerise. Both can instead leave one of them, which for H₂ on Si has a far lower barrier, so this needn't be the face's own. In the equation, * marks a group on the surface.", "series": [{"series": "recombinative desorption, as the strain changes (reaction: H* + H* → H₂(g); crystal: Si; face: (001)-2×1; cover of the other sites: H; with one atom from each of two neighbouring top atoms that aren't dimerised (SiH–H and SiH–H))", "what_changes": "the strain", "here": "strained by −1.5% in its plane"}, {"series": "recombinative desorption, as the site changes (reaction: H* + H* → H₂(g); crystal: Si; face: (001)-2×1; cover of the other sites: H; strain: strained by −1.5% in its plane)", "what_changes": "the site", "here": "with one atom from each of two neighbouring top atoms that aren't dimerised (SiH–H and SiH–H)"}, {"series": "recombinative desorption, as the reaction changes (crystal: Si; face: (001)-2×1; cover of the other sites: H; site: two neighbouring top atoms that aren't dimerised; strain: strained by −1.5% in its plane)", "what_changes": "the reaction", "here": "H* + H* → H₂(g), with one atom from each of two neighbouring top atoms that aren't dimerised (SiH–H and SiH–H)"}, {"series": "recombinative desorption, as the crystal changes (reaction: H* + H* → H₂(g); face: (001)-2×1; cover of the other sites: H; site: two neighbouring top atoms that aren't dimerised; strain: strained by −1.5% in its plane)", "what_changes": "the crystal", "here": "Si, with one atom from each of two neighbouring top atoms that aren't dimerised (SiH–H and SiH–H)"}], "method": {"slab": "The slab has 7 atomic layers, and was built, before its strain, at the bulk's r²SCAN+rVV10 lattice constants. Its lowest two layers are held, as is the underside's ending of H. The top's reconstruction and cover were chosen, and weren't tested against others. For this record DFT relaxed all but the 64 held atoms of the slab's 162 (Si₁₁₂H₅₀), in a periodic cell of 15.14 by 15.14 Å at 90° (2.29 nm²) that is 25 Å high.", "dft": "Plane-wave PAW DFT in our DFT code, with a cutoff of 510 eV (around which the plane waves fade out), the single k-point (0.25, 0.25), Gaussian smearing of 0.02 eV and a dipole correction. Each gas is one molecule in a box, at the same cutoff. Structures were converged on r²SCAN+rVV10's own forces, to 0.03 eV/Å unless a doubt says otherwise, by our optimiser, in which a learned potential only chooses the next point. Each energy is then a single point with a search for lower electronic states, magnetic ones included. The values in HSE06-D3(BJ), rev-vdW-DF2, RPBE and ωB97M-V are such single points on r²SCAN+rVV10's structures, and not those methods' own minima or saddles. RPBE has no dispersion term, so can put a state that dispersion binds, as it does a large adsorbed molecule, far too high.", "search": "Paths were searched with the potential PET-MAD (PET-MAD-S 1.6, learned from r²SCAN without spin), with D3(BJ) added. From 1 choice of reacting atoms it relaxed 95 poses with the bonds half made, tried to climb from 2 of them to saddles, and drove the bonds from 10 other starts, and found 10 paths, repeats included. 3 of the lowest paths were then tried in DFT. The record gives one that runs downhill from the gas if there is one, and otherwise the lowest, preferring those without side reactions. Each saddle has a negative curvature in DFT, and was followed down on both sides. A lower path, or another reaction altogether, may exist.", "clusters": "A value “on a cluster” is the slab's in ωB97M-V, plus the named method's less ωB97M-V's on H16Si9, which is cut from each structure around the reacting atoms, with H on its 12 cut bonds. A gas is its own cluster. Those runs are our DFT code's, all-electron and scalar-relativistic, with the functionals in x2c-TZVPPall with added diffuse functions, and with no counterpoise correction. CCSD(T) is on restricted Hartree–Fock orbitals, with a frozen core and frozen natural orbitals, in x2c-TZVPPall, and MP2 adds the step to x2c-QZVPPall with diffuse functions, without extrapolating. Whatever the cluster leaves out, such as most of a molecule's binding by dispersion, stays the hybrid's. As a test of the cut, the change from r²SCAN+rVV10 to ωB97M-V in the barrier differs by 0.05 eV between cluster and slab, or 2% of that value.", "zero_point_terms": "They are harmonic, from the vibrations of 10 atoms at and around the reacting bonds, with all the others held. Each is for r²SCAN+rVV10's own states, and needn't suit a method whose value is between others."}, "known_errors": ["This sort of step missed our check against measurements. Against 6 measured barriers to the desorption of H₂ from Si, Ge and diamond, and of HCl and HBr from Ge, with zero-point terms added and the lowest of our mechanisms for each, r²SCAN+rVV10 was off by 0.33 eV on average (15% of their mean size), and too high in 4. On the same structures the error was 0.34 eV (15%) in HSE06-D3(BJ), 0.43 eV (19%) in rev-vdW-DF2, 0.49 eV (21%) in RPBE. Of 8 differences over 0.3 eV between those cases, r²SCAN+rVV10 had the right sign in 8, and was off by 0.63 eV (39%) on average. Most of the references rest on desorption peaks with an assumed prefactor, and are uncertain by about 15%. The largest misses, on diamond, are each for one mechanism. ", "In 94 random steps of this kind, a second search with two to four times the tries found a path more than 0.1 eV lower, or one with no barrier, in 6, where barriers averaged 1.0 eV. Six slower ones hadn't ended, and neither search can find a mechanism that wasn't among its routes.", "On our structures, mostly of non-metals, VASP's single points repeated 133 of r²SCAN+rVV10's barriers to 0.008 eV on average (1% of their mean size), and 159 reaction energies to 0.012 eV (1%). A finer k-mesh moved such values by under 0.01 eV on average (under 1%), and by 0.17 eV at most.", "Energies are electronic ones, extrapolated to no smearing, with no zero-point, thermal or entropy terms and no spin–orbit coupling. They hold for this slab and coverage, and the slab's size wasn't varied for this case."], "reacting_bonds": {"site_and_mechanism": "the two groups join and leave", "bonds_to_form": ["H161–H162"], "bonds_to_break": ["Si11–H161", "Si12–H162"], "pairs_that_the_search_drew_together": ["Si11–Si12"]}, "outcome": "One saddle was found on the path.", "values": [{"quantity": "barrier", "definition": "The energy of the saddle less that of the surface before the step.", "eV": {"r²SCAN+rVV10": 2.69, "CCSD(T) on a cluster": 3.0, "HSE06-D3(BJ)": 2.64, "rev-vdW-DF2": 2.57, "RPBE": 2.52, "ωB97M-V": 2.97}, "agreement": "The slab's 4 methods with dispersion span 0.40 eV, or 15% of r²SCAN+rVV10's value.", "zero_point_term_to_add_eV": {"r²SCAN+rVV10": -0.1}}, {"quantity": "reverse barrier", "definition": "The energy of the saddle less that of the path's end.", "eV": {"r²SCAN+rVV10": 2.56, "CCSD(T) on a cluster": 2.81, "HSE06-D3(BJ)": 2.5, "rev-vdW-DF2": 2.49, "RPBE": 2.64, "ωB97M-V": 2.73}, "agreement": "The slab's 4 methods with dispersion span 0.24 eV, or 9% of r²SCAN+rVV10's value.", "zero_point_term_to_add_eV": {"r²SCAN+rVV10": 0.01}}, {"quantity": "reaction energy", "definition": "The energy of the products apart less that of the surface before the step. It's negative where the step releases energy. The surface after was relaxed from this path's end, and may not be in its lowest form.", "eV": {"r²SCAN+rVV10": 0.17, "CCSD(T) on a cluster": 0.24, "HSE06-D3(BJ)": 0.19, "rev-vdW-DF2": 0.13, "RPBE": -0.14, "ωB97M-V": 0.3}, "agreement": "The slab's 4 methods with dispersion agree on the sign, and span 0.17 eV, or 100% of r²SCAN+rVV10's value. RPBE, without dispersion, has the opposite sign to r²SCAN+rVV10.", "zero_point_term_to_add_eV": {"r²SCAN+rVV10": -0.15}}, {"quantity": "reaction energy before anything leaves", "definition": "The energy of the path's end less that of the surface before the step.", "eV": {"r²SCAN+rVV10": 0.14, "CCSD(T) on a cluster": 0.19, "HSE06-D3(BJ)": 0.14, "rev-vdW-DF2": 0.09, "RPBE": -0.12, "ωB97M-V": 0.24}, "agreement": "The slab's 4 methods with dispersion agree on the sign, and span 0.15 eV, or 107% of r²SCAN+rVV10's value. RPBE, without dispersion, has the opposite sign to r²SCAN+rVV10.", "zero_point_term_to_add_eV": {"r²SCAN+rVV10": -0.11}}, {"quantity": "desorption energy of what leaves", "definition": "The energy of the products apart less that of the path's end. It includes the surface's relaxation afterwards, and no barrier to it was searched for.", "eV": {"r²SCAN+rVV10": 0.03, "CCSD(T) on a cluster": 0.05, "HSE06-D3(BJ)": 0.06, "rev-vdW-DF2": 0.04, "RPBE": -0.02, "ωB97M-V": 0.05}, "agreement": "The slab's 4 methods with dispersion agree on the sign, and span 0.03 eV.", "zero_point_term_to_add_eV": {"r²SCAN+rVV10": -0.03}}], "rate_constants": {"about": "log₁₀ of rates in s⁻¹ over one saddle at one site, by harmonic transition-state theory. Each takes its method's energies, and r²SCAN+rVV10's quantum vibrations of the atoms that the zero-point terms cover, with those under 50 cm⁻¹ raised to that. The spread is that of the methods with dispersion. It isn't the whole error, since tunnelling, other paths, anharmonic motion and the other atoms' entropy are left out. None is given where a barrier is too low for the theory, or from a molecule that the method binds by under 3kT. They haven't been checked against measurements, and aren't rates of growth or etching.", "tables": [{"of": "From the surface before the step over the saddle.", "rates": [{"celsius": 400, "log10_per_second": {"r²SCAN+rVV10": -6.2, "CCSD(T) on a cluster": -8.5, "HSE06-D3(BJ)": -5.8, "rev-vdW-DF2": -5.3, "RPBE": -5.0, "ωB97M-V": -8.3}, "spread_in_decades": 3.2}, {"celsius": 600, "log10_per_second": {"r²SCAN+rVV10": -1.7, "CCSD(T) on a cluster": -3.5, "HSE06-D3(BJ)": -1.4, "rev-vdW-DF2": -1.0, "RPBE": -0.7, "ωB97M-V": -3.3}, "spread_in_decades": 2.5}, {"celsius": 800, "log10_per_second": {"r²SCAN+rVV10": 1.1, "CCSD(T) on a cluster": -0.3, "HSE06-D3(BJ)": 1.4, "rev-vdW-DF2": 1.7, "RPBE": 2.0, "ωB97M-V": -0.2}, "spread_in_decades": 2.0}, {"celsius": 1000, "log10_per_second": {"r²SCAN+rVV10": 3.1, "CCSD(T) on a cluster": 1.9, "HSE06-D3(BJ)": 3.3, "rev-vdW-DF2": 3.6, "RPBE": 3.8, "ωB97M-V": 2.0}, "spread_in_decades": 1.7}]}]}, "states": {"about": "All of these are r²SCAN+rVV10's, unless a key names another method. An atom's number is its place in the cell, and a bonded neighbour is any atom within about 1.3 times the sum of the covalent radii, which at a saddle can be a mere contact. Energies count from the surface before the step, with any arriving gas far away. An imaginary wavenumber is from DFT's curvature along a direction that the optimiser's model gave, so its size is a lower limit. Stiff vibrations are the harmonic ones above 1300 cm⁻¹, of the atoms around the reacting bonds alone. Bader's charges are left out where their basins were doubtful, and on a slab with covalent bonds between like atoms, where their signs can mislead. Löwdin's are on another scale, and are too positive by the electrons that their orbitals miss, as their mean shows. A slab's gap and edges are those of the whole thin slab at its k-points, surface states and underside included, so they aren't the material's own. Those points omit Γ, so they can overstate even the slab's gap, and serve only to compare states. Where a molecule has no bound empty level, its LUMO is a state of its box. The dipole is the whole cell's, and is positive where its positive end is on top.", "in_order": [{"state": "the surface before the step", "is": "a minimum", "energy_eV": 0.0, "lengths_Å": {"H161–H162": 2.19, "Si11–H161": 1.49, "Si12–H162": 1.49, "Si11–Si12": 4.08}, "stiff_vibrations_per_cm": [2171, 2172, 2196, 2215], "bonded_neighbours_Å": {"Si11": "H161 1.49, H145 1.49, Si27 2.34, Si23 2.34", "Si12": "H162 1.49, H146 1.49, Si24 2.34, Si28 2.34", "H161": "Si11 1.49", "H162": "Si12 1.49"}, "loewdin_charges_e": {"Si11": 0.27, "Si12": 0.27, "H161": -0.06, "H162": -0.06, "mean of all atoms": 0.04}, "gap_eV": {"r²SCAN+rVV10": 1.92, "HSE06-D3(BJ)": 2.4}, "band_edges_from_the_vacuum_eV": {"r²SCAN+rVV10": {"highest_filled": -5.28, "lowest_empty": -3.36}, "HSE06-D3(BJ)": {"highest_filled": -5.54, "lowest_empty": -3.14}}, "dipole_e_Å": 0.23}, {"state": "the path's start", "is": "a minimum", "energy_eV": 0.0, "lengths_Å": {"H161–H162": 2.19, "Si11–H161": 1.49, "Si12–H162": 1.49, "Si11–Si12": 4.08}}, {"state": "the saddle", "is": "a saddle", "energy_eV": 2.69, "lengths_Å": {"H161–H162": 0.88, "Si11–H161": 1.78, "Si12–H162": 2.22, "Si11–Si12": 3.12}, "angles_deg": {"Si11–H161–H162": 74, "Si12–H162–H161": 180}, "imaginary_wavenumber_per_cm": 1059, "stiff_vibrations_per_cm": [1439, 2028, 2078, 2359], "bonded_neighbours_Å": {"Si11": "H145 1.51, H162 1.75, H161 1.78, Si23 2.32, Si27 2.32", "Si12": "H146 1.51, Si28 2.33, Si24 2.33", "H161": "H162 0.88, Si11 1.78", "H162": "H161 0.88, Si11 1.75"}, "loewdin_charges_e": {"Si11": 0.43, "Si12": -0.13, "H161": 0.05, "H162": 0.13, "mean of all atoms": 0.04}, "gap_eV": {"r²SCAN+rVV10": 1.62, "HSE06-D3(BJ)": 2.05}, "dipole_e_Å": 0.35}, {"state": "the path's end", "is": "a minimum", "energy_eV": 0.14, "lengths_Å": {"H161–H162": 0.74, "Si11–H161": 3.91, "Si12–H162": 3.76, "Si11–Si12": 2.4}, "stiff_vibrations_per_cm": [2158, 2165, 4416], "bonded_neighbours_Å": {"Si11": "H145 1.49, Si27 2.34, Si23 2.34, Si12 2.40", "Si12": "H146 1.49, Si28 2.34, Si24 2.34, Si11 2.40", "H161": "H162 0.74", "H162": "H161 0.74"}, "loewdin_charges_e": {"Si11": 0.15, "Si12": 0.15, "H161": 0.04, "H162": 0.03, "mean of all atoms": 0.04}, "gap_eV": {"r²SCAN+rVV10": 1.93, "HSE06-D3(BJ)": 2.41}, "dipole_e_Å": 0.24}, {"state": "the surface after the step", "is": "a minimum", "lengths_Å": {"Si11–Si12": 2.4}, "stiff_vibrations_per_cm": [2156, 2162], "bonded_neighbours_Å": {"Si11": "H145 1.49, Si27 2.34, Si23 2.34, Si12 2.40", "Si12": "H146 1.49, Si28 2.34, Si24 2.34, Si11 2.40"}, "loewdin_charges_e": {"Si11": 0.15, "Si12": 0.15, "mean of all atoms": 0.04}, "gap_eV": {"r²SCAN+rVV10": 1.93, "HSE06-D3(BJ)": 2.41}, "band_edges_from_the_vacuum_eV": {"r²SCAN+rVV10": {"highest_filled": -5.28, "lowest_empty": -3.35}, "HSE06-D3(BJ)": {"highest_filled": -5.54, "lowest_empty": -3.13}}, "dipole_e_Å": 0.24}, {"state": "the leaving gas", "is": "a molecule of H₂", "lengths_Å": {"H161–H162": 0.74}, "stiff_vibrations_per_cm": [4432], "bonded_neighbours_Å": {"H161": "H162 0.74", "H162": "H161 0.74"}, "loewdin_charges_e": {"H161": 0.04, "H162": 0.04, "mean of all atoms": 0.04}, "homo_lumo_gap_eV": {"r²SCAN+rVV10": 10.91, "HSE06-D3(BJ)": 11.49}}]}, "structures": {"about": "Positions in Å of the reacting groups and the atoms that hold them, with the vacuum along +z. The slab is periodic in its plane, so two bonded atoms may be printed a cell apart. The minima and saddles are r²SCAN+rVV10's.", "the path's start": "Si11 7.42 7.57 15.21; Si12 11.50 7.57 15.21; Si23 7.62 5.67 13.86; Si24 11.31 5.67 13.86; Si27 7.62 9.47 13.86; Si28 11.31 9.47 13.86; H145 6.03 7.57 15.76; H146 12.87 7.57 15.80; H161 8.35 7.57 16.36; H162 10.54 7.57 16.34", "the saddle": "Si11 7.56 7.57 15.05; Si12 10.67 7.57 15.16; Si23 7.67 5.62 13.82; Si24 11.28 5.72 13.89; Si27 7.67 9.53 13.82; Si28 11.28 9.42 13.89; H145 6.21 7.57 15.74; H146 11.52 7.57 16.41; H161 8.02 7.56 16.77; H162 8.78 7.56 16.31", "the path's end": "Si11 8.27 7.57 15.10; Si12 10.67 7.57 15.10; Si23 7.67 5.68 13.86; Si24 11.26 5.68 13.86; Si27 7.67 9.46 13.85; Si28 11.26 9.47 13.85; H145 7.70 7.58 16.48; H146 11.24 7.59 16.48; H161 9.06 5.61 18.39; H162 9.76 5.56 18.14"}, "run_times": ["relaxations with the learned potential PET-MAD and D3(BJ) (162 atoms): 18 s on 8 vCPUs (AMD EPYC).", "search for the step's paths with the learned potential PET-MAD and D3(BJ) (162 atoms): 1,556 s on 16 vCPUs (AMD EPYC).", "r²SCAN+rVV10 relaxation in our DFT code, with the learned potential PET-MAD choosing the steps, 2 runs (160 to 162 atoms): 70 to 79 s each on 16 vCPUs (AMD EPYC).", "r²SCAN+rVV10 single point in our DFT code, with a search for lower electronic states, 6 runs (160 to 162 atoms): 85 to 429 s each on 16 vCPUs (AMD EPYC).", "r²SCAN+rVV10 search for saddles and their ends in our DFT code, with the learned potential PET-MAD choosing the steps (162 atoms): 3,589 s on 16 vCPUs (Intel Xeon).", "r²SCAN+rVV10 relaxation of a molecule in our DFT code, with the learned potential PET-MAD choosing the steps (2 atoms): 22 s on 8 vCPUs (AMD EPYC).", "r²SCAN+rVV10 single point of a molecule in our DFT code, with a search for lower electronic states (2 atoms): 27 s on 8 vCPUs (AMD EPYC).", "rev-vdW-DF2 single point of a molecule in our DFT code, with a search for lower electronic states (2 atoms): 16 s on 8 vCPUs (AMD EPYC).", "RPBE single point of a molecule in our DFT code, with a search for lower electronic states (2 atoms): 10 s on 8 vCPUs (AMD EPYC).", "HSE06-D3(BJ) single point of a molecule in our DFT code, with a search for lower electronic states (2 atoms): 16 s on 8 vCPUs (AMD EPYC).", "ωB97M-V single point of a molecule in our DFT code, with a search for lower electronic states (2 atoms): 42 s on 8 vCPUs (AMD EPYC).", "rev-vdW-DF2 single point in our DFT code, with a search for lower electronic states (162 atoms): 84 s on 16 vCPUs (AMD EPYC).", "RPBE single point in our DFT code, with a search for lower electronic states (162 atoms): 57 s on 16 vCPUs (AMD EPYC).", "HSE06-D3(BJ) single point in our DFT code, with a search for lower electronic states (162 atoms): 25 s on one H200.", "ωB97M-V single point in our DFT code, with a search for lower electronic states (162 atoms): 53 s on one H200.", "rev-vdW-DF2 single points on 3 structures in our DFT code, with a search for lower electronic states (162 atoms): 231 s on 16 vCPUs (AMD EPYC).", "RPBE single points on 3 structures in our DFT code, with a search for lower electronic states (162 atoms): 212 s on 16 vCPUs (AMD EPYC).", "HSE06-D3(BJ) single points on 3 structures in our DFT code, with a search for lower electronic states (162 atoms): 66 s on one H200.", "ωB97M-V single points on 3 structures in our DFT code, with a search for lower electronic states (162 atoms): 199 s on one H200.", "r²SCAN+rVV10 force constants by finite differences in our DFT code, 4 runs (160 to 162 atoms): 699 to 912 s each on 16 vCPUs (AMD EPYC).", "r²SCAN+rVV10 force constants by finite differences in our DFT code (2 atoms): 37 s on 8 vCPUs (AMD EPYC).", "single points of a molecule or a capped cluster in HSE06-D3(BJ), ωB97M-V, r²SCAN+rVV10, in a triple-zeta basis, in our DFT code, 5 runs (2 to 25 atoms): 6 to 44 s each on 8 vCPUs (AMD EPYC).", "CCSD(T) of a molecule or a capped cluster in a triple-zeta basis, with MP2 in a quadruple-zeta one, in our DFT code, 4 runs (23 to 25 atoms): 105 to 261 s each on 32 vCPUs (AMD EPYC, Intel Xeon).", "CCSD(T) of a molecule or a capped cluster in a triple-zeta basis, with MP2 in a quadruple-zeta one, in our DFT code (2 atoms): 7 s on 8 vCPUs (AMD EPYC)."]}